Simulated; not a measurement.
{"formula": "Sc2MgPd4Zn", "space_group": "R-3m", "property": "electric field gradients and quadrupole couplings", "method": {"name": "r²SCAN", "program": "our DFT code", "known_error": "In our tests on 74 crystals, 83 quadrupole couplings of various elements lay typically 10% from the measured ones, and within 25% four times in five, though small ones can be far off."}, "notes": ["The gradients are for atoms at rest. Vzz is the tensor's principal value of largest size. A coupling is the size of eQVzz/h, for the isotope's tabulated quadrupole moment Q (Stone, IAEA, INDC(NDS)-0833, 2021). A site's number counts its element's sites in the structure's order."], "caution": "Some of these results are doubtful; see the notes after them.", "structure": {"cell": {"a": 4.517, "c": 22.133}, "sites": [["Sc", "6c", 0, 0, 0.2476], ["Mg", "3a", 0, 0, 0], ["Pd", "6c", 0, 0, 0.1253], ["Pd", "6c", 0, 0, 0.3761], ["Zn", "3b", 0, 0, 0.5]], "relaxed_in": "r²SCAN", "starting_structure": "a calculated one from the Alexandria database"}, "values": {"sites": {"Sc": {"Vzz_1e21_V_per_m2": 0.18, "asymmetry": 0.0, "Vzz_axis": "along c (towards a neighbouring Pd)", "isotope": "45Sc", "quadrupole_coupling_size_MHz": 0.971, "highest_NQR_line_MHz": 0.208}, "Mg": {"Vzz_1e21_V_per_m2": 0.04}, "Pd1": {"Vzz_1e21_V_per_m2": 2.47, "asymmetry": 0.0, "isotope": "105Pd", "quadrupole_coupling_size_MHz": 39.5, "highest_NQR_line_MHz": 11.8}, "Pd2": {"Vzz_1e21_V_per_m2": -2.39, "asymmetry": 0.0, "isotope": "105Pd", "quadrupole_coupling_size_MHz": 38.1, "highest_NQR_line_MHz": 11.4}, "Zn": {"Vzz_1e21_V_per_m2": -0.38, "asymmetry": 0.0, "isotope": "67Zn", "quadrupole_coupling_size_MHz": 1.13, "highest_NQR_line_MHz": 0.34}}}, "ground_state": {"method": "r²SCAN", "program": "our DFT code", "energy_above_hull_meV_per_atom": 11, "magnetic_order": "none"}, "notes_on_the_results": {"notes": ["At Sc, a coarser mesh of k-points changes the gradient by 9%.", "The gradient at Pd1 and Pd2 is what is left of large parts that cancel. In our repeats of gradients over 0.3 × 10²¹ V/m² that passed our other checks, our DFT code's and VASP's sizes differed by over a quarter at 3 of 36 sites of Pd and 12 of 55 of Pt.", "At Mg, Pd1, Pd2 and Zn, a coarser mesh of k-points may change the gradient by up to a quarter, or by 0.04 × 10²¹ V/m² where it is small.", "At Mg the asymmetry comes out as 0.00, and 25Mg's coupling and highest NQR line as 0.177 and 0.053 MHz. Only Vzz is given as a value, and it shows only that the gradient is near zero, since in a metal so small a one may be mostly the k-mesh's noise."]}, "run_times": {"this_property": ["Our DFT code, r²SCAN single point with electric field gradients (8 atoms, 2,916 k-points): 10 s on 16 vCPUs (AMD EPYC).", "Our DFT code, r²SCAN single point with electric field gradients (8 atoms, 1,372 k-points): 27 s on 4 vCPUs (AMD EPYC).", "Together these used 4.5 vCPU-minutes."]}}